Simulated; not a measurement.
{"material": "amorphous Hf₀.₇B₀.₃O₁.₈₅ on 4H-SiC", "family": "amorphous insulators on GaN and silicon carbide", "design": {"channel": "4H-SiC", "host": "Hf", "guest": "B", "share": 0.3, "nitrogen": 0}, "what": "one periodic stack of amorphous Hf₀.₇B₀.₃O₁.₈₅ and 4H-SiC(0001), with two interfaces", "formula": "Hf24B10C120H24O75Si120", "method": "Quenched from the melt with the learned potential PET-MAD, and partly relaxed in r²SCAN with the channel's inner planes held. The barriers use this stack's line-up, HSE06 edges for the channel, and dielectric-dependent PBE0 edges for the vibrating glass. The channel is two mirrored halves, whose backs are capped with hydrogen and face each other across a gap.", "check_against_measurements": {"summary": "Barriers for holes were compared with 18 photoemission values from three groups, mostly of simple oxides on GaN. A change of insulator within one group's values was 0.63 eV off, against 1.03 eV for predicting no change, but among the metal oxides alone it was hardly better than predicting no change. Barriers for electrons failed the same check (1.6 eV off, no better than no change), and oxynitrides, the interface's own dipole and the other properties are unchecked.", "properties": {"barrier for holes": {"bar": "missed, with an error in a change of 0.63 eV, where 0.5 was allowed and predicting no change gives 1.03", "least_change_taken_as_resolved": "0.65 eV"}}, "failed": {"barrier for electrons": "an error in a change of 1.63 eV, against a bar of 0.50 and 1.60 for predicting no change"}}, "known_limit": "Against 12 measured cases on GaN and SiC, ten of this method's conduction edges were within about 0.8 eV, as often high as low. MgO's was about 3 eV too low, and that of an oxide of Al and Ti 1.5 eV too high. So a change in the barrier for electrons between insulators was no better than predicting none.", "caveats": ["By our own rule, a cell is partly crystallised if its cations' strongest Bragg peak is over half a perfect crystal's. Glassy ones have 0.15 to 0.4 of it, and some lie between.", "The hybrid's gaps of these glasses can miss those of real films by about 2 eV either way. Silica's is 9.9 eV against a measured 8.9 (Afanas'ev and Stesmans, 2000), and MgO's barriers on GaN are 2.3 eV for holes and 0.1 for electrons, against a measured 1.2 and 2.8 (Supardan and colleagues, 2019)."], "against_photoemission": "This very pair wasn't compared. In the check's HfO₂ on 4H-SiC, the insulator's conduction edge over the channel's valence edge is 0.23 eV above one group's measured value, and the barrier for holes is 0.57 eV above one group's measured value. This design may miss by another amount.", "quench_ps": 13.8, "partly_crystallised": false, "strongest_bragg_peak_of_the_cations": 0.3, "barriers_ev": {"electrons": 1.038, "holes": 2.638}, "r2scan_gap_at_one_k_point_ev": 2.998, "largest_force_left_ev_angstrom": 0.096, "structure_from_learned_potential": {"lattice_angstrom": [[9.228, 5.328, 0.0], [-9.228, 5.328, 0.0], [0.0, 0.0, 43.932]], "sites_fractional": [["Si", 0.9958, 0.4955, 0.6233], ["Si", 0.1616, 0.8349, 0.6244], ["Si", 0.9919, 0.9995, 0.6255], ["Si", 0.1636, 0.3318, 0.6234], ["Si", 0.3291, 0.6666, 0.6252], ["Si", 0.3278, 0.1648, 0.6234], ["Si", 0.4955, 0.4996, 0.6232], ["Si", 0.6632, 0.8335, 0.6238], ["Si", 0.4997, 0.0016, 0.6233], ["Si", 0.663, 0.3339, 0.6241], ["Si", 0.8292, 0.6669, 0.6247], ["Si", 0.8346, 0.1728, 0.6237], ["C", 0.1625, 0.6665, 0.6108], ["C", 0.3306, 0.9995, 0.6096], ["C", 0.1617, 0.1637, 0.6098], ["C", 0.3303, 0.5011, 0.6099], ["C", 0.4957, 0.8324, 0.6101], ["C", 0.4962, 0.3323, 0.6095], ["C", 0.6635, 0.6659, 0.6095], ["C", 0.8292, 0.0027, 0.6098], ["C", 0.6662, 0.1697, 0.6096], ["C", 0.8301, 0.5002, 0.6102], ["C", 0.9947, 0.8335, 0.6103], ["C", 0.0001, 0.334, 0.6082], ["Si", 0.1661, 0.6667, 0.5671], ["Si", 0.3327, 0.9999, 0.5666], ["Si", 0.1654, 0.1656, 0.5668], ["Si", 0.3329, 0.5006, 0.5667], ["Si", 0.4991, 0.8329, 0.5669], ["Si", 0.4994, 0.333, 0.5665], ["Si", 0.6664, 0.6665, 0.5666], ["Si", 0.8329, 0.0007, 0.5669], ["Si", 0.6668, 0.1674, 0.5666], ["Si", 0.8326, 0.5001, 0.5668], ["Si", 0.9988, 0.8334, 0.5671], ["Si", 0.0001, 0.3332, 0.566], ["C", 0.1667, 0.5, 0.5523], ["C", 0.3333, 0.8333, 0.5523], ["C", 0.1667, 1.0, 0.5523], ["C", 0.3333, 0.3333, 0.5523], ["C", 0.5, 0.6667, 0.5523], ["C", 0.5, 0.1667, 0.5523], ["C", 0.6667, 0.5, 0.5523], ["C", 0.8333, 0.8333, 0.5523], ["C", 0.6667, 1.0, 0.5523], ["C", 0.8333, 0.3333, 0.5523], ["C", 0.0, 0.6667, 0.5523], ["C", 0.0, 0.1667, 0.5523], ["Si", 0.1667, 0.5, 0.5092], ["Si", 0.3333, 0.8333, 0.5092], ["Si", 0.1667, 1.0, 0.5092], ["Si", 0.3333, 0.3333, 0.5092], ["Si", 0.5, 0.6667, 0.5092], ["Si", 0.5, 0.1667, 0.5092], ["Si", 0.6667, 0.5, 0.5092], ["Si", 0.8333, 0.8333, 0.5092], ["Si", 0.6667, 1.0, 0.5092], ["Si", 0.8333, 0.3333, 0.5092], ["Si", 0.0, 0.6667, 0.5092], ["Si", 0.0, 0.1667, 0.5092], ["C", 0.1667, 0.6667, 0.4948], ["C", 0.3333, 0.0, 0.4948], ["C", 0.1667, 0.1667, 0.4948], ["C", 0.3333, 0.5, 0.4948], ["C", 0.5, 0.8333, 0.4948], ["C", 0.5, 0.3333, 0.4948], ["C", 0.6667, 0.6667, 0.4948], ["C", 0.8333, 0.0, 0.4948], ["C", 0.6667, 0.1667, 0.4948], ["C", 0.8333, 0.5, 0.4948], ["C", 0.0, 0.8333, 0.4948], ["C", 0.0, 0.3333, 0.4948], ["Si", 0.1667, 0.6667, 0.4518], ["Si", 0.3333, 0.0, 0.4518], ["Si", 0.1667, 0.1667, 0.4518], ["Si", 0.3333, 0.5, 0.4518], ["Si", 0.5, 0.8333, 0.4518], ["Si", 0.5, 0.3333, 0.4518], ["Si", 0.6667, 0.6667, 0.4518], ["Si", 0.8333, 0.0, 0.4518], ["Si", 0.6667, 0.1667, 0.4518], ["Si", 0.8333, 0.5, 0.4518], ["Si", 0.0, 0.8333, 0.4518], ["Si", 0.0, 0.3333, 0.4518], ["C", 1.0, 0.5, 0.4376], ["C", 0.1667, 0.8333, 0.4376], ["C", 0.0, 0.0, 0.4376], ["C", 0.1667, 0.3333, 0.4376], ["C", 0.3333, 0.6667, 0.4376], ["C", 0.3333, 0.1667, 0.4376], ["C", 0.5, 0.5, 0.4376], ["C", 0.6667, 0.8333, 0.4376], ["C", 0.5, 1.0, 0.4376], ["C", 0.6667, 0.3333, 0.4376], ["C", 0.8333, 0.6667, 0.4376], ["C", 0.8333, 0.1667, 0.4376], ["Si", 1.0, 0.5, 0.3945], ["Si", 0.1667, 0.8333, 0.3945], ["Si", 0.0, 0.0, 0.3945], ["Si", 0.1667, 0.3333, 0.3945], ["Si", 0.3333, 0.6667, 0.3945], ["Si", 0.3333, 0.1667, 0.3945], ["Si", 0.5, 0.5, 0.3945], ["Si", 0.6667, 0.8333, 0.3945], ["Si", 0.5, 1.0, 0.3945], ["Si", 0.6667, 0.3333, 0.3945], ["Si", 0.8333, 0.6667, 0.3945], ["Si", 0.8333, 0.1667, 0.3945], ["C", 0.1667, 0.6667, 0.3802], ["C", 0.3333, 0.0, 0.3802], ["C", 0.1667, 0.1667, 0.3802], ["C", 0.3333, 0.5, 0.3802], ["C", 0.5, 0.8333, 0.3802], ["C", 0.5, 0.3333, 0.3802], ["C", 0.6667, 0.6667, 0.3802], ["C", 0.8333, 0.0, 0.3802], ["C", 0.6667, 0.1667, 0.3802], ["C", 0.8333, 0.5, 0.3802], ["C", 0.0, 0.8333, 0.3802], ["C", 0.0, 0.3333, 0.3802], ["H", 0.1667, 0.6667, 0.3558], ["H", 0.3333, 0.0, 0.3558], ["H", 0.1667, 0.1667, 0.3558], ["H", 0.3333, 0.5, 0.3558], ["H", 0.5, 0.8333, 0.3558], ["H", 0.5, 0.3333, 0.3558], ["H", 0.6667, 0.6667, 0.3558], ["H", 0.8333, 0.0, 0.3558], ["H", 0.6667, 0.1667, 0.3558], ["H", 0.8333, 0.5, 0.3558], ["H", 0.0, 0.8333, 0.3558], ["H", 0.0, 0.3333, 0.3558], ["Si", 0.0027, 0.5039, 0.9999], ["Si", 0.1656, 0.8276, 0.0031], ["Si", 0.0039, 0.0021, 0.9988], ["Si", 0.17, 0.3363, 0.9998], ["Si", 0.3398, 0.6716, 0.9999], ["Si", 0.3332, 0.1626, 0.999], ["Si", 0.5003, 0.4983, 0.9995], ["Si", 0.6667, 0.83, 0.0], ["Si", 0.5044, 0.9999, 0.0005], ["Si", 0.6643, 0.33, 0.9989], ["Si", 0.8323, 0.6675, 0.0005], ["Si", 0.8406, 0.1674, 0.9978], ["C", 0.1692, 0.6649, 0.0152], ["C", 0.3339, 0.9974, 0.0141], ["C", 0.1691, 0.1671, 0.0138], ["C", 0.3363, 0.5022, 0.0137], ["C", 0.5044, 0.8353, 0.0152], ["C", 0.498, 0.3301, 0.0136], ["C", 0.666, 0.6645, 0.0148], ["C", 0.8357, 0.9987, 0.0131], ["C", 0.6717, 0.1675, 0.0134], ["C", 0.8328, 0.4994, 0.0132], ["C", 0.0006, 0.8341, 0.0144], ["C", 0.0021, 0.3365, 0.0135], ["Si", 0.1672, 0.6658, 0.0578], ["Si", 0.3336, 0.9999, 0.0574], ["Si", 0.1672, 0.1667, 0.057], ["Si", 0.334, 0.5005, 0.0569], ["Si", 0.5011, 0.8338, 0.0576], ["Si", 0.4992, 0.3327, 0.0569], ["Si", 0.6663, 0.6662, 0.0574], ["Si", 0.8337, 0.9999, 0.0566], ["Si", 0.6682, 0.1669, 0.0567], ["Si", 0.8328, 0.4994, 0.0569], ["Si", 0.9996, 0.8339, 0.0575], ["Si", 0.0, 0.3339, 0.0568], ["C", 0.1667, 0.5, 0.0715], ["C", 0.3333, 0.8333, 0.0715], ["C", 0.1667, 1.0, 0.0715], ["C", 0.3333, 0.3333, 0.0715], ["C", 0.5, 0.6667, 0.0715], ["C", 0.5, 0.1667, 0.0715], ["C", 0.6667, 0.5, 0.0715], ["C", 0.8333, 0.8333, 0.0715], ["C", 0.6667, 1.0, 0.0715], ["C", 0.8333, 0.3333, 0.0715], ["C", 0.0, 0.6667, 0.0715], ["C", 0.0, 0.1667, 0.0715], ["Si", 0.1667, 0.5, 0.1146], ["Si", 0.3333, 0.8333, 0.1146], ["Si", 0.1667, 1.0, 0.1146], ["Si", 0.3333, 0.3333, 0.1146], ["Si", 0.5, 0.6667, 0.1146], ["Si", 0.5, 0.1667, 0.1146], ["Si", 0.6667, 0.5, 0.1146], ["Si", 0.8333, 0.8333, 0.1146], ["Si", 0.6667, 1.0, 0.1146], ["Si", 0.8333, 0.3333, 0.1146], ["Si", 0.0, 0.6667, 0.1146], ["Si", 0.0, 0.1667, 0.1146], ["C", 0.1667, 0.6667, 0.129], ["C", 0.3333, 0.0, 0.129], ["C", 0.1667, 0.1667, 0.129], ["C", 0.3333, 0.5, 0.129], ["C", 0.5, 0.8333, 0.129], ["C", 0.5, 0.3333, 0.129], ["C", 0.6667, 0.6667, 0.129], ["C", 0.8333, 0.0, 0.129], ["C", 0.6667, 0.1667, 0.129], ["C", 0.8333, 0.5, 0.129], ["C", 0.0, 0.8333, 0.129], ["C", 0.0, 0.3333, 0.129], ["Si", 0.1667, 0.6667, 0.1719], ["Si", 0.3333, 0.0, 0.1719], ["Si", 0.1667, 0.1667, 0.1719], ["Si", 0.3333, 0.5, 0.1719], ["Si", 0.5, 0.8333, 0.1719], ["Si", 0.5, 0.3333, 0.1719], ["Si", 0.6667, 0.6667, 0.1719], ["Si", 0.8333, 0.0, 0.1719], ["Si", 0.6667, 0.1667, 0.1719], ["Si", 0.8333, 0.5, 0.1719], ["Si", 0.0, 0.8333, 0.1719], ["Si", 0.0, 0.3333, 0.1719], ["C", 1.0, 0.5, 0.1861], ["C", 0.1667, 0.8333, 0.1861], ["C", 0.0, 0.0, 0.1861], ["C", 0.1667, 0.3333, 0.1861], ["C", 0.3333, 0.6667, 0.1861], ["C", 0.3333, 0.1667, 0.1861], ["C", 0.5, 0.5, 0.1861], ["C", 0.6667, 0.8333, 0.1861], ["C", 0.5, 1.0, 0.1861], ["C", 0.6667, 0.3333, 0.1861], ["C", 0.8333, 0.6667, 0.1861], ["C", 0.8333, 0.1667, 0.1861], ["Si", 1.0, 0.5, 0.2292], ["Si", 0.1667, 0.8333, 0.2292], ["Si", 0.0, 0.0, 0.2292], ["Si", 0.1667, 0.3333, 0.2292], ["Si", 0.3333, 0.6667, 0.2292], ["Si", 0.3333, 0.1667, 0.2292], ["Si", 0.5, 0.5, 0.2292], ["Si", 0.6667, 0.8333, 0.2292], ["Si", 0.5, 1.0, 0.2292], ["Si", 0.6667, 0.3333, 0.2292], ["Si", 0.8333, 0.6667, 0.2292], ["Si", 0.8333, 0.1667, 0.2292], ["C", 0.1667, 0.6667, 0.2436], ["C", 0.3333, 0.0, 0.2436], ["C", 0.1667, 0.1667, 0.2436], ["C", 0.3333, 0.5, 0.2436], ["C", 0.5, 0.8333, 0.2436], ["C", 0.5, 0.3333, 0.2436], ["C", 0.6667, 0.6667, 0.2436], ["C", 0.8333, 0.0, 0.2436], ["C", 0.6667, 0.1667, 0.2436], ["C", 0.8333, 0.5, 0.2436], ["C", 0.0, 0.8333, 0.2436], ["C", 0.0, 0.3333, 0.2436], ["H", 0.1667, 0.6667, 0.268], ["H", 0.3333, 0.0, 0.268], ["H", 0.1667, 0.1667, 0.268], ["H", 0.3333, 0.5, 0.268], ["H", 0.5, 0.8333, 0.268], ["H", 0.5, 0.3333, 0.268], ["H", 0.6667, 0.6667, 0.268], ["H", 0.8333, 0.0, 0.268], ["H", 0.6667, 0.1667, 0.268], ["H", 0.8333, 0.5, 0.268], ["H", 0.0, 0.8333, 0.268], ["H", 0.0, 0.3333, 0.268], ["O", 0.5081, 0.0192, 0.6601], ["Hf", 0.2804, 0.5532, 0.8781], ["O", 0.8505, 0.2047, 0.6609], ["Hf", 0.0786, 0.0048, 0.7542], ["O", 0.9745, 0.8667, 0.7172], ["Hf", 0.8111, 0.8815, 0.6932], ["O", 0.1162, 0.4642, 0.8051], ["O", 0.1348, 0.8405, 0.7549], ["O", 0.6429, 0.3151, 0.9622], ["O", 0.8187, 0.8962, 0.862], ["O", 0.1609, 0.1619, 0.7248], ["O", 0.4284, 0.7494, 0.7118], ["Hf", 0.5468, 0.9454, 0.7326], ["O", 0.5584, 0.1765, 0.8514], ["O", 0.6528, 0.3362, 0.6625], ["O", 0.9506, 0.248, 0.8312], ["Hf", 0.268, 0.2571, 0.8741], ["Hf", 0.2763, 0.3021, 0.6933], ["O", 0.1982, 0.3609, 0.9026], ["O", 0.6987, 0.7911, 0.8112], ["O", 0.3546, 0.6968, 0.9636], ["O", 0.9721, 0.994, 0.6622], ["O", 0.0246, 0.0139, 0.9609], ["O", 0.7967, 0.418, 0.8512], ["O", 0.415, 0.3167, 0.8342], ["O", 0.5553, 0.4874, 0.7626], ["O", 0.0294, 0.691, 0.9195], ["O", 0.765, 0.5055, 0.7376], ["B", 0.766, 0.1713, 0.907], ["O", 0.106, 0.0888, 0.8439], ["O", 0.491, 0.4894, 0.6609], ["O", 0.4625, 0.273, 0.8982], ["O", 0.3542, 0.9717, 0.7131], ["O", 0.8433, 0.2922, 0.7786], ["B", 0.9233, 0.3374, 0.6756], ["O", 0.6525, 0.6705, 0.7142], ["O", 0.6779, 0.585, 0.8329], ["O", 0.5111, 0.5021, 0.962], ["O", 0.6539, 0.8107, 0.9626], ["O", 0.3125, 0.4708, 0.7166], ["B", 0.7061, 0.5498, 0.7606], ["Hf", 0.5926, 0.3952, 0.8633], ["O", 0.813, 0.657, 0.6625], ["O", 0.7843, 0.6501, 0.7825], ["O", 0.347, 0.9852, 0.9158], ["O", 0.9802, 0.4674, 0.6602], ["Hf", 0.8005, 0.3324, 0.739], ["O", 0.6216, 0.7558, 0.9081], ["Hf", 0.5226, 0.8489, 0.8064], ["Hf", 0.4346, 0.3052, 0.7904], ["Hf", 0.6292, 0.7145, 0.8626], ["O", 0.5077, 0.0014, 0.9632], ["O", 0.8297, 0.6767, 0.9632], ["Hf", 0.2662, 0.8937, 0.79], ["O", 0.1792, 0.6608, 0.7047], ["O", 0.8892, 0.1727, 0.9009], ["O", 0.3306, 0.1368, 0.9611], ["B", 0.4243, 0.0567, 0.8471], ["O", 0.5602, 0.8041, 0.7634], ["O", 0.9559, 0.0151, 0.7853], ["O", 0.4734, 0.9751, 0.7738], ["O", 0.012, 0.5382, 0.962], ["B", 0.2494, 0.5622, 0.7933], ["O", 0.136, 0.0965, 0.9064], ["O", 0.1418, 0.8024, 0.9647], ["O", 0.7419, 0.9846, 0.7188], ["O", 0.083, 0.5284, 0.8747], ["Hf", 0.4684, 0.6098, 0.7416], ["O", 0.3291, 0.1679, 0.6615], ["Hf", 0.6472, 0.5115, 0.689], ["O", 0.3264, 0.6643, 0.6624], ["O", 0.1635, 0.3257, 0.6602], ["Hf", 0.5037, 0.8377, 0.9335], ["B", 0.3065, 0.6842, 0.6922], ["O", 0.3558, 0.7209, 0.9039], ["Hf", 0.1793, 0.9736, 0.9335], ["O", 0.7318, 0.5556, 0.8967], ["B", 0.168, 0.0034, 0.8398], ["Hf", 0.4832, 0.1509, 0.6881], ["Hf", 0.9053, 0.502, 0.8918], ["B", 0.057, 0.6694, 0.9484], ["O", 0.4583, 0.7172, 0.8449], ["O", 0.2819, 0.105, 0.7795], ["O", 0.8684, 0.1694, 0.9614], ["Hf", 0.5277, 0.1693, 0.9296], ["O", 0.3433, 0.5228, 0.7816], ["O", 0.2047, 0.3775, 0.8438], ["O", 0.7606, 0.3015, 0.9086], ["O", 0.2983, 0.059, 0.8567], ["O", 0.4607, 0.4987, 0.8763], ["B", 0.7212, 0.6751, 0.8079], ["Hf", 0.1455, 0.8246, 0.7057], ["O", 0.1225, 0.8897, 0.8211], ["O", 0.9283, 0.3444, 0.7067], ["Hf", 0.8898, 0.0257, 0.8268], ["O", 0.6664, 0.8305, 0.6603], ["O", 0.6298, 0.0531, 0.9119], ["Hf", 0.6676, 0.6323, 0.9352], ["O", 0.1555, 0.8423, 0.6613], ["O", 0.6067, 0.2942, 0.7946], ["O", 0.4794, 0.3261, 0.7082], ["O", 0.6239, 0.1674, 0.7228], ["B", 0.0907, 0.3617, 0.8268], ["O", 0.6987, 0.0383, 0.82], ["Hf", 0.0377, 0.1952, 0.9324], ["O", 0.1687, 0.333, 0.9632], ["O", 0.4044, 0.942, 0.8301], ["O", 0.2874, 0.7082, 0.7936], ["Hf", 0.7474, 0.2512, 0.8192]]}, "structure_after_r2scan": {"lattice_angstrom": [[9.228, 5.328, 0.0], [-9.228, 5.328, 0.0], [0.0, 0.0, 43.932]], "sites_fractional": [["Si", 0.996, 0.4951, 0.6231], ["Si", 0.162, 0.834, 0.6243], ["Si", 0.9923, 0.9987, 0.6254], ["Si", 0.1637, 0.3313, 0.6233], ["Si", 0.3294, 0.6659, 0.6251], ["Si", 0.328, 0.1641, 0.6233], ["Si", 0.4955, 0.499, 0.6231], ["Si", 0.6633, 0.8329, 0.6237], ["Si", 0.4999, 0.001, 0.6232], ["Si", 0.6633, 0.3332, 0.6238], ["Si", 0.8293, 0.6663, 0.6244], ["Si", 0.8345, 0.1722, 0.6235], ["C", 0.1629, 0.6659, 0.6108], ["C", 0.3307, 0.9989, 0.6097], ["C", 0.162, 0.1634, 0.6099], ["C", 0.3304, 0.5006, 0.6099], ["C", 0.4959, 0.8319, 0.6102], ["C", 0.4963, 0.3318, 0.6095], ["C", 0.6635, 0.6655, 0.6095], ["C", 0.8294, 0.002, 0.6099], ["C", 0.6661, 0.1688, 0.6095], ["C", 0.8305, 0.4999, 0.6102], ["C", 0.9953, 0.833, 0.6103], ["C", 0.0003, 0.3335, 0.6082], ["Si", 0.1661, 0.6665, 0.567], ["Si", 0.3326, 0.9997, 0.5666], ["Si", 0.1654, 0.1655, 0.5667], ["Si", 0.3329, 0.5004, 0.5667], ["Si", 0.4991, 0.8328, 0.5668], ["Si", 0.4994, 0.3329, 0.5665], ["Si", 0.6662, 0.6664, 0.5666], ["Si", 0.8329, 0.0007, 0.5669], ["Si", 0.6668, 0.1672, 0.5665], ["Si", 0.8326, 0.5, 0.5667], ["Si", 0.9989, 0.8333, 0.567], ["Si", 0.0002, 0.3331, 0.566], ["C", 0.1667, 0.5, 0.5523], ["C", 0.3333, 0.8333, 0.5523], ["C", 0.1667, 1.0, 0.5523], ["C", 0.3333, 0.3333, 0.5523], ["C", 0.5, 0.6667, 0.5523], ["C", 0.5, 0.1667, 0.5523], ["C", 0.6667, 0.5, 0.5523], ["C", 0.8333, 0.8333, 0.5523], ["C", 0.6667, 1.0, 0.5523], ["C", 0.8333, 0.3333, 0.5523], ["C", 0.0, 0.6667, 0.5523], ["C", 0.0, 0.1667, 0.5523], ["Si", 0.1667, 0.5, 0.5092], ["Si", 0.3333, 0.8333, 0.5092], ["Si", 0.1667, 1.0, 0.5092], ["Si", 0.3333, 0.3333, 0.5092], ["Si", 0.5, 0.6667, 0.5092], ["Si", 0.5, 0.1667, 0.5092], ["Si", 0.6667, 0.5, 0.5092], ["Si", 0.8333, 0.8333, 0.5092], ["Si", 0.6667, 1.0, 0.5092], ["Si", 0.8333, 0.3333, 0.5092], ["Si", 0.0, 0.6667, 0.5092], ["Si", 0.0, 0.1667, 0.5092], ["C", 0.1667, 0.6667, 0.4948], ["C", 0.3333, 0.0, 0.4948], ["C", 0.1667, 0.1667, 0.4948], ["C", 0.3333, 0.5, 0.4948], ["C", 0.5, 0.8333, 0.4948], ["C", 0.5, 0.3333, 0.4948], ["C", 0.6667, 0.6667, 0.4948], ["C", 0.8333, 0.0, 0.4948], ["C", 0.6667, 0.1667, 0.4948], ["C", 0.8333, 0.5, 0.4948], ["C", 0.0, 0.8333, 0.4948], ["C", 0.0, 0.3333, 0.4948], ["Si", 0.1667, 0.6667, 0.4518], ["Si", 0.3333, 0.0, 0.4518], ["Si", 0.1667, 0.1667, 0.4518], ["Si", 0.3333, 0.5, 0.4518], ["Si", 0.5, 0.8333, 0.4518], ["Si", 0.5, 0.3333, 0.4518], ["Si", 0.6667, 0.6667, 0.4518], ["Si", 0.8333, 0.0, 0.4518], ["Si", 0.6667, 0.1667, 0.4518], ["Si", 0.8333, 0.5, 0.4518], ["Si", 0.0, 0.8333, 0.4518], ["Si", 0.0, 0.3333, 0.4518], ["C", 1.0, 0.5, 0.4376], ["C", 0.1667, 0.8333, 0.4376], ["C", 0.0, 0.0, 0.4376], ["C", 0.1667, 0.3333, 0.4376], ["C", 0.3333, 0.6667, 0.4376], ["C", 0.3333, 0.1667, 0.4376], ["C", 0.5, 0.5, 0.4376], ["C", 0.6667, 0.8333, 0.4376], ["C", 0.5, 1.0, 0.4376], ["C", 0.6667, 0.3333, 0.4376], ["C", 0.8333, 0.6667, 0.4376], ["C", 0.8333, 0.1667, 0.4376], ["Si", 1.0, 0.5, 0.3945], ["Si", 0.1667, 0.8333, 0.3945], ["Si", 0.0, 0.0, 0.3945], ["Si", 0.1667, 0.3333, 0.3945], ["Si", 0.3333, 0.6667, 0.3945], ["Si", 0.3333, 0.1667, 0.3945], ["Si", 0.5, 0.5, 0.3945], ["Si", 0.6667, 0.8333, 0.3945], ["Si", 0.5, 1.0, 0.3945], ["Si", 0.6667, 0.3333, 0.3945], ["Si", 0.8333, 0.6667, 0.3945], ["Si", 0.8333, 0.1667, 0.3945], ["C", 0.1667, 0.6667, 0.3802], ["C", 0.3333, 0.0, 0.3802], ["C", 0.1667, 0.1667, 0.3802], ["C", 0.3333, 0.5, 0.3802], ["C", 0.5, 0.8333, 0.3802], ["C", 0.5, 0.3333, 0.3802], ["C", 0.6667, 0.6667, 0.3802], ["C", 0.8333, 0.0, 0.3802], ["C", 0.6667, 0.1667, 0.3802], ["C", 0.8333, 0.5, 0.3802], ["C", 0.0, 0.8333, 0.3802], ["C", 0.0, 0.3333, 0.3802], ["H", 0.1667, 0.6667, 0.3558], ["H", 0.3333, 0.0, 0.3558], ["H", 0.1667, 0.1667, 0.3558], ["H", 0.3333, 0.5, 0.3558], ["H", 0.5, 0.8333, 0.3558], ["H", 0.5, 0.3333, 0.3558], ["H", 0.6667, 0.6667, 0.3558], ["H", 0.8333, 0.0, 0.3558], ["H", 0.6667, 0.1667, 0.3558], ["H", 0.8333, 0.5, 0.3558], ["H", 0.0, 0.8333, 0.3558], ["H", 0.0, 0.3333, 0.3558], ["Si", 0.0035, 0.5042, 0.9999], ["Si", 0.1665, 0.8278, 0.0033], ["Si", 0.005, 0.0022, 0.9989], ["Si", 0.1709, 0.3365, 0.9999], ["Si", 0.3403, 0.6717, 0.9998], ["Si", 0.3345, 0.1629, 0.9992], ["Si", 0.5014, 0.4985, 0.9995], ["Si", 0.6677, 0.8303, 0.0001], ["Si", 0.5055, 0.0003, 0.0007], ["Si", 0.6657, 0.3303, 0.9991], ["Si", 0.8336, 0.6678, 0.0006], ["Si", 0.8417, 0.1677, 0.9978], ["C", 0.1701, 0.665, 0.0152], ["C", 0.3349, 0.9975, 0.0141], ["C", 0.1702, 0.1675, 0.0137], ["C", 0.3372, 0.5024, 0.0136], ["C", 0.5051, 0.8355, 0.0151], ["C", 0.4993, 0.3307, 0.0135], ["C", 0.6672, 0.6648, 0.0148], ["C", 0.8365, 0.9987, 0.013], ["C", 0.6728, 0.1678, 0.0135], ["C", 0.8338, 0.4996, 0.0132], ["C", 0.0017, 0.8343, 0.0144], ["C", 0.0031, 0.3369, 0.0134], ["Si", 0.1674, 0.6657, 0.0578], ["Si", 0.3337, 0.9998, 0.0574], ["Si", 0.1675, 0.1667, 0.0569], ["Si", 0.3342, 0.5006, 0.0569], ["Si", 0.5012, 0.8338, 0.0575], ["Si", 0.4993, 0.3327, 0.0569], ["Si", 0.6664, 0.6662, 0.0574], ["Si", 0.8338, 0.9998, 0.0566], ["Si", 0.6684, 0.1669, 0.0567], ["Si", 0.8329, 0.4993, 0.0569], ["Si", 0.9996, 0.8339, 0.0575], ["Si", 0.0001, 0.3341, 0.0568], ["C", 0.1667, 0.5, 0.0715], ["C", 0.3333, 0.8333, 0.0715], ["C", 0.1667, 1.0, 0.0715], ["C", 0.3333, 0.3333, 0.0715], ["C", 0.5, 0.6667, 0.0715], ["C", 0.5, 0.1667, 0.0715], ["C", 0.6667, 0.5, 0.0715], ["C", 0.8333, 0.8333, 0.0715], ["C", 0.6667, 1.0, 0.0715], ["C", 0.8333, 0.3333, 0.0715], ["C", 0.0, 0.6667, 0.0715], ["C", 0.0, 0.1667, 0.0715], ["Si", 0.1667, 0.5, 0.1146], ["Si", 0.3333, 0.8333, 0.1146], ["Si", 0.1667, 1.0, 0.1146], ["Si", 0.3333, 0.3333, 0.1146], ["Si", 0.5, 0.6667, 0.1146], ["Si", 0.5, 0.1667, 0.1146], ["Si", 0.6667, 0.5, 0.1146], ["Si", 0.8333, 0.8333, 0.1146], ["Si", 0.6667, 1.0, 0.1146], ["Si", 0.8333, 0.3333, 0.1146], ["Si", 0.0, 0.6667, 0.1146], ["Si", 0.0, 0.1667, 0.1146], ["C", 0.1667, 0.6667, 0.129], ["C", 0.3333, 0.0, 0.129], ["C", 0.1667, 0.1667, 0.129], ["C", 0.3333, 0.5, 0.129], ["C", 0.5, 0.8333, 0.129], ["C", 0.5, 0.3333, 0.129], ["C", 0.6667, 0.6667, 0.129], ["C", 0.8333, 0.0, 0.129], ["C", 0.6667, 0.1667, 0.129], ["C", 0.8333, 0.5, 0.129], ["C", 0.0, 0.8333, 0.129], ["C", 0.0, 0.3333, 0.129], ["Si", 0.1667, 0.6667, 0.1719], ["Si", 0.3333, 0.0, 0.1719], ["Si", 0.1667, 0.1667, 0.1719], ["Si", 0.3333, 0.5, 0.1719], ["Si", 0.5, 0.8333, 0.1719], ["Si", 0.5, 0.3333, 0.1719], ["Si", 0.6667, 0.6667, 0.1719], ["Si", 0.8333, 0.0, 0.1719], ["Si", 0.6667, 0.1667, 0.1719], ["Si", 0.8333, 0.5, 0.1719], ["Si", 0.0, 0.8333, 0.1719], ["Si", 0.0, 0.3333, 0.1719], ["C", 1.0, 0.5, 0.1861], ["C", 0.1667, 0.8333, 0.1861], ["C", 0.0, 0.0, 0.1861], ["C", 0.1667, 0.3333, 0.1861], ["C", 0.3333, 0.6667, 0.1861], ["C", 0.3333, 0.1667, 0.1861], ["C", 0.5, 0.5, 0.1861], ["C", 0.6667, 0.8333, 0.1861], ["C", 0.5, 1.0, 0.1861], ["C", 0.6667, 0.3333, 0.1861], ["C", 0.8333, 0.6667, 0.1861], ["C", 0.8333, 0.1667, 0.1861], ["Si", 1.0, 0.5, 0.2292], ["Si", 0.1667, 0.8333, 0.2292], ["Si", 0.0, 0.0, 0.2292], ["Si", 0.1667, 0.3333, 0.2292], ["Si", 0.3333, 0.6667, 0.2292], ["Si", 0.3333, 0.1667, 0.2292], ["Si", 0.5, 0.5, 0.2292], ["Si", 0.6667, 0.8333, 0.2292], ["Si", 0.5, 1.0, 0.2292], ["Si", 0.6667, 0.3333, 0.2292], ["Si", 0.8333, 0.6667, 0.2292], ["Si", 0.8333, 0.1667, 0.2292], ["C", 0.1667, 0.6667, 0.2436], ["C", 0.3333, 0.0, 0.2436], ["C", 0.1667, 0.1667, 0.2436], ["C", 0.3333, 0.5, 0.2436], ["C", 0.5, 0.8333, 0.2436], ["C", 0.5, 0.3333, 0.2436], ["C", 0.6667, 0.6667, 0.2436], ["C", 0.8333, 0.0, 0.2436], ["C", 0.6667, 0.1667, 0.2436], ["C", 0.8333, 0.5, 0.2436], ["C", 0.0, 0.8333, 0.2436], ["C", 0.0, 0.3333, 0.2436], ["H", 0.1667, 0.6667, 0.268], ["H", 0.3333, 0.0, 0.268], ["H", 0.1667, 0.1667, 0.268], ["H", 0.3333, 0.5, 0.268], ["H", 0.5, 0.8333, 0.268], ["H", 0.5, 0.3333, 0.268], ["H", 0.6667, 0.6667, 0.268], ["H", 0.8333, 0.0, 0.268], ["H", 0.6667, 0.1667, 0.268], ["H", 0.8333, 0.5, 0.268], ["H", 0.0, 0.8333, 0.268], ["H", 0.0, 0.3333, 0.268], ["O", 0.5076, 0.0178, 0.66], ["Hf", 0.2856, 0.5527, 0.8783], ["O", 0.8505, 0.2049, 0.6608], ["Hf", 0.0829, 0.0033, 0.7539], ["O", 0.9771, 0.8649, 0.7174], ["Hf", 0.8119, 0.8767, 0.6927], ["O", 0.1214, 0.4684, 0.8068], ["O", 0.1391, 0.8399, 0.755], ["O", 0.6472, 0.3165, 0.9623], ["O", 0.8284, 0.8912, 0.8617], ["O", 0.1651, 0.16, 0.7245], ["O", 0.4309, 0.7478, 0.7117], ["Hf", 0.5501, 0.9436, 0.7323], ["O", 0.5665, 0.1768, 0.8511], ["O", 0.6538, 0.335, 0.6624], ["O", 0.9571, 0.2473, 0.8315], ["Hf", 0.2743, 0.2581, 0.8746], ["Hf", 0.2782, 0.3013, 0.6927], ["O", 0.2035, 0.361, 0.9028], ["O", 0.704, 0.7908, 0.8112], ["O", 0.3559, 0.6972, 0.9635], ["O", 0.9729, 0.9922, 0.6622], ["O", 0.0264, 0.013, 0.9609], ["O", 0.8039, 0.4196, 0.851], ["O", 0.4224, 0.3168, 0.8339], ["O", 0.5583, 0.4867, 0.763], ["O", 0.0338, 0.6941, 0.9196], ["O", 0.7663, 0.5017, 0.7377], ["B", 0.771, 0.1725, 0.9074], ["O", 0.1128, 0.0887, 0.8442], ["O", 0.4916, 0.4878, 0.6609], ["O", 0.4691, 0.2733, 0.898], ["O", 0.3546, 0.9689, 0.7128], ["O", 0.8487, 0.2874, 0.7784], ["B", 0.9231, 0.3377, 0.6754], ["O", 0.6546, 0.6667, 0.7144], ["O", 0.6825, 0.5834, 0.8325], ["O", 0.5129, 0.5028, 0.9619], ["O", 0.655, 0.8101, 0.9625], ["O", 0.3158, 0.4699, 0.7162], ["B", 0.7089, 0.5482, 0.7605], ["Hf", 0.5987, 0.3943, 0.8631], ["O", 0.8123, 0.6571, 0.6624], ["O", 0.7875, 0.6499, 0.7821], ["O", 0.35, 0.9841, 0.9161], ["O", 0.9809, 0.4679, 0.6602], ["Hf", 0.8017, 0.3295, 0.7394], ["O", 0.6243, 0.7569, 0.908], ["Hf", 0.5286, 0.849, 0.8066], ["Hf", 0.4415, 0.303, 0.7904], ["Hf", 0.6357, 0.7132, 0.863], ["O", 0.5108, 0.0019, 0.9634], ["O", 0.8319, 0.6769, 0.9631], ["Hf", 0.2714, 0.8937, 0.7898], ["O", 0.1823, 0.6588, 0.7051], ["O", 0.8923, 0.1702, 0.9011], ["O", 0.3333, 0.1365, 0.9611], ["B", 0.432, 0.0575, 0.847], ["O", 0.5633, 0.8026, 0.7633], ["O", 0.9634, 0.0142, 0.7858], ["O", 0.4781, 0.9744, 0.7738], ["O", 0.0136, 0.5389, 0.9619], ["B", 0.253, 0.5635, 0.7937], ["O", 0.1423, 0.0981, 0.9065], ["O", 0.1443, 0.803, 0.965], ["O", 0.744, 0.9802, 0.7188], ["O", 0.0857, 0.5246, 0.8754], ["Hf", 0.4709, 0.6084, 0.7414], ["O", 0.3303, 0.1668, 0.6614], ["Hf", 0.6476, 0.508, 0.6884], ["O", 0.3277, 0.6622, 0.6624], ["O", 0.1636, 0.3245, 0.6602], ["Hf", 0.5053, 0.838, 0.9337], ["B", 0.3088, 0.6817, 0.6922], ["O", 0.3602, 0.7211, 0.9036], ["Hf", 0.1814, 0.972, 0.9335], ["O", 0.7361, 0.5603, 0.896], ["B", 0.1755, 0.0041, 0.8401], ["Hf", 0.4842, 0.1491, 0.6879], ["Hf", 0.9098, 0.5042, 0.8917], ["B", 0.0597, 0.6707, 0.9486], ["O", 0.4649, 0.7158, 0.8448], ["O", 0.2882, 0.1041, 0.7794], ["O", 0.8705, 0.1697, 0.9614], ["Hf", 0.5304, 0.1693, 0.9304], ["O", 0.3435, 0.5222, 0.7813], ["O", 0.2113, 0.3769, 0.844], ["O", 0.7685, 0.3047, 0.9086], ["O", 0.3069, 0.0613, 0.8566], ["O", 0.4647, 0.4975, 0.8762], ["B", 0.725, 0.6742, 0.8077], ["Hf", 0.1468, 0.8212, 0.7054], ["O", 0.1296, 0.8899, 0.8215], ["O", 0.9274, 0.3445, 0.7066], ["Hf", 0.8963, 0.0239, 0.827], ["O", 0.6667, 0.8293, 0.6604], ["O", 0.6337, 0.0558, 0.9123], ["Hf", 0.6698, 0.634, 0.9357], ["O", 0.1573, 0.8402, 0.6613], ["O", 0.6141, 0.2931, 0.7943], ["O", 0.48, 0.3243, 0.7081], ["O", 0.6256, 0.1653, 0.7229], ["B", 0.0966, 0.3624, 0.8276], ["O", 0.7059, 0.0382, 0.82], ["Hf", 0.041, 0.1941, 0.933], ["O", 0.1707, 0.3337, 0.9632], ["O", 0.4117, 0.9427, 0.8301], ["O", 0.2924, 0.7096, 0.7937], ["Hf", 0.7565, 0.2512, 0.8192]]}, "definitions": "The barrier for holes is the channel's valence edge less the insulator's, and that for electrons is the insulator's conduction edge less the channel's. By our own rule, the glass's valence edge passes over one filled level for every 20 anions, which in oxides usually puts it 0.2 to 0.7 eV under the highest, and with nitrogen can put it further. Its conduction edge passes over up to as many empty levels that are spread over fewer than ten atoms.", "run_times": ["r²SCAN and HSE06 on the channel's crystal (8 atoms): 8 s on 16 vCPUs (Intel Xeon).", "melt, quench and vibrations of the glass with PET-MAD, 6 runs (114 atoms): 2,538 to 2,713 s each on 4 vCPUs (AMD EPYC).", "r²SCAN relaxation of the glass in the DFT code, 6 runs (114 atoms): 170 to 969 s each on 16 vCPUs (AMD EPYC, Intel Xeon).", "levels of the glass in the DFT code, once with HSE06 and twice with dielectric-dependent PBE0, 6 runs (114 atoms): 505 to 909 s each on 16 vCPUs (AMD EPYC, Intel Xeon).", "melt and quench of the insulator on the channel with PET-MAD, 10 runs (277 atoms): 1,124 to 2,209 s each on 16 vCPUs (AMD EPYC, Intel Xeon).", "r²SCAN relaxation of the stack in the DFT code, 10 runs (373 atoms): 252 to 742 s each on 16 vCPUs (Intel Xeon)."]}